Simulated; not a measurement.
{"formula": "Ni2Ge", "space_group": "P6_3/mmc", "property": "phonon spectrum", "method": {"name": "harmonic phonons by finite displacements in r²SCAN", "program": "Our DFT code for the forces and phonopy 4.13 for the interpolation, with our own scripts for the force constants and sums", "known_error": "In our tests of r²SCAN, 11 of 136 crystals with a measured structure had an imaginary mode, and in 7 crystals whose lowest mode was at 20i to 73i cm⁻¹, VASP's lay within 9 cm⁻¹ of it."}, "notes": ["The force constants are from frozen waves at 12 distinct wavevectors, on a superlattice that is at least 15 Å across. The softest waves were calculated again with more k-points.", "The electrons are smeared by 0.15 eV, which weakens any anomaly that comes from the Fermi surface.", "The zone's boundary is listed only where a wave doubles the cell.", "In a metal an imaginary mode can depend on the functional: in our test on a compound without moments, one of about 70i cm⁻¹ in r²SCAN was a real 75 in PBEsol.", "The k-points can move a metal's low modes far: in our tests a denser mesh raised one by half in one metal, and made a large imaginary one real in another.", "The dispersion's lines are in the reciprocal axes of the conventional cell, and run from Γ up to the wave that doubles the primitive cell. A point with * is interpolated, which is least sure for the lowest branches, and can make a real mode imaginary.", "A negative frequency is an imaginary one.", "The remaining notes are on the crystal's structure and ground state.", "A real form can lie above another if it is made at high pressure or temperature. DFT can also misrank two forms, as r²SCAN puts rutile above anatase, and hcp Co above bcc."], "caution": "Some of these results are doubtful; see the notes after them.", "structure": {"cell": {"a": 3.979, "c": 5.034}, "sites": [["Ni", "2a", 0, 0, 0], ["Ni", "2c", "1/3", "2/3", 0.25], ["Ge", "2d", "1/3", "2/3", 0.75]], "relaxed_in": "r²SCAN", "starting_structure": "a calculated one from the Materials Project"}, "values": {"has_imaginary_modes": true, "most_imaginary_frequency_cm-1": -39, "most_imaginary_at": "M", "highest_frequency_cm-1": 312, "optical_frequencies_at_gamma_cm-1": [98, 98, 98, 124, 124, 124, 169, 182, 182, 207, 266, 293, 293, 297, 297], "frequencies_at_zone_boundary_cm-1": {"M": [-39, 38, 68, 92, 118, 125, 140, 150, 151, 154, 183, 204, 210, 230, 266, 287, 287, 312], "A": [61, 61, 61, 61, 122, 122, 162, 162, 162, 162, 165, 165, 211, 211, 294, 294, 294, 294], "L": [68, 68, 81, 81, 139, 139, 141, 141, 162, 162, 195, 195, 205, 205, 271, 271, 301, 301]}, "dispersion_cm-1": {"(ζ, 0, 0)": {"ζ = 0": [0, 0, 0, 98, 98, 98, 124, 124, 124, 169, 182, 182, 207, 266, 293, 293, 297, 297], "ζ = 1/8*": [26, 26, 67, 87, 96, 112, 124, 125, 131, 168, 178, 178, 207, 266, 288, 292, 297, 300], "ζ = 1/4": [42, 42, 64, 91, 117, 125, 126, 137, 147, 164, 167, 173, 208, 259, 281, 291, 291, 306], "ζ = 3/8*": [-16, 42, 64, 90, 122, 125, 138, 143, 155, 158, 176, 187, 209, 242, 273, 287, 289, 310], "ζ = 1/2": [-39, 38, 68, 92, 118, 125, 140, 150, 151, 154, 183, 204, 210, 230, 266, 287, 287, 312]}, "(ζ, ζ, 0)": {"ζ = 0": [0, 0, 0, 98, 98, 98, 124, 124, 124, 169, 182, 182, 207, 266, 293, 293, 297, 297], "ζ = 1/6*": [48, 53, 65, 74, 113, 133, 133, 139, 152, 165, 169, 174, 207, 259, 270, 289, 298, 306], "ζ = 1/4": [-14, 46, 76, 88, 107, 122, 130, 139, 152, 174, 195, 204, 206, 248, 248, 272, 307, 308], "ζ = 1/3*": [2, 2, 86, 93, 111, 111, 137, 137, 137, 191, 191, 219, 219, 242, 248, 248, 308, 312], "ζ = 1/2": [-39, 38, 68, 92, 118, 125, 140, 150, 151, 154, 183, 204, 210, 230, 266, 287, 287, 312]}, "(0, 0, ζ)": {"ζ = 0": [0, 0, 0, 98, 98, 98, 124, 124, 124, 169, 182, 182, 207, 266, 293, 293, 297, 297], "ζ = 1/8*": [18, 18, 48, 93, 93, 101, 125, 130, 130, 169, 181, 181, 205, 262, 293, 293, 297, 297], "ζ = 1/4": [34, 34, 83, 83, 92, 108, 131, 141, 141, 172, 177, 177, 197, 251, 293, 293, 296, 296], "ζ = 3/8*": [48, 48, 72, 72, 115, 122, 141, 152, 152, 170, 170, 184, 186, 234, 293, 293, 295, 295], "ζ = 1/2": [61, 61, 61, 61, 122, 122, 162, 162, 162, 162, 165, 165, 211, 211, 294, 294, 294, 294]}}, "density_of_states": {"bin_width_cm-1": 20, "percent_of_modes": [0, 1, 5, 7, 8, 3, 13, 12, 9, 6, 7, 3, 3, 6, 8, 7], "percent_imaginary": 0.7}, "mean_frequency_cm-1": null, "zero_point_energy_meV_per_atom": null, "vibrational_entropy_J_per_K_mol_atoms": null, "isochoric_heat_capacity_J_per_K_mol_atoms": null}, "ground_state": {"method": "r²SCAN", "program": "our DFT code", "energy_above_hull_meV_per_atom": 33, "magnetic_order": "none"}, "notes_on_the_results": {"notes": ["There are imaginary modes at 2 of the 12 wavevectors that were calculated. The lowest calculated mode is 39i cm⁻¹ at M. It has 81% of its kinetic energy on Ni and 19% on Ge. Ni moves furthest. So the crystal, as calculated, would distort at 0 K, unless zero-point motion prevents it. Heat can make such a structure stable, which harmonic phonons can't show.", "The sums over the modes don't count as values, since they need every mode to be real. With every imaginary mode, which is 0.7% of all, taken as a real one of the same size, the sums over the zone give a mean frequency of 171 cm⁻¹, a zero-point energy of 31.8 meV per atom, and at 298 K an entropy of 34.0 and a heat capacity of 23.3 J/(K·mol of atoms).", "The remaining notes are on the crystal's structure and ground state.", "Another structure of this formula, one from the Materials Project in space group Pnma, lies 30 meV per atom below the crystal."]}, "run_times": {"this_property": ["Our DFT code, r²SCAN single point, 2 runs (6 atoms): 15 s (2,304 k-points) and 22 s (6,400 k-points) on 4 vCPUs (AMD EPYC).", "Our DFT code, r²SCAN single point, 51 runs: from 28 s (6 atoms, 2,304 k-points) to 12 min (24 atoms, 1,600 k-points) on 16 vCPUs, summing to 2.0 h.", "phonopy, phonon spectrum and thermal properties from given force constants (6 atoms): 1 s on 4 vCPUs (Intel Xeon).", "phonopy, phonon density of states from given force constants (6 atoms): 2 s on 4 vCPUs (Intel Xeon).", "phonopy, phonon dispersion from given force constants (6 atoms): 1 s on 4 vCPUs (Intel Xeon).", "Together these used 32 vCPU-hours."]}}